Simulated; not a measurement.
{"formula": "WO3", "space_group": "P-42_1m", "property": "phonon spectrum", "method": {"name": "harmonic phonons by finite displacements in r²SCAN", "program": "Our DFT code for the forces and phonopy 4.13 for the interpolation, with our own scripts for the force constants and sums", "known_error": "In our tests of r²SCAN, 11 of 136 crystals with a measured structure had an imaginary mode, and in 7 crystals whose lowest mode was at 20i to 73i cm⁻¹, VASP's lay within 9 cm⁻¹ of it."}, "notes": ["The force constants are from frozen waves at 9 distinct wavevectors, on a superlattice that is at least 15 Å across.", "The LO–TO splitting is from Born charges and ε∞ found by perturbation theory in our DFT code with r²SCAN.", "The optical frequencies at Γ are without the shift of the longitudinal modes.", "The zone's boundary is listed only where a wave doubles the cell.", "The dispersion's lines are in the reciprocal axes of the conventional cell, and run from Γ up to the wave that doubles the primitive cell. A point with * is interpolated, which is least sure for the lowest branches, and can make a real mode imaginary. At ζ = 0 the longitudinal modes have their shift for that direction.", "A negative frequency is an imaginary one.", "The values leave out spin–orbit coupling.", "The remaining notes are on the crystal's structure and ground state.", "The gap in r²SCAN is typically 20 to 30% too narrow, by our tests."], "caution": "Some of these results are doubtful; see the notes after them.", "values": {"has_imaginary_modes": true, "most_imaginary_frequency_cm-1": -59, "most_imaginary_at": "Z", "highest_frequency_cm-1": 1089, "optical_frequencies_at_gamma_cm-1": [-55, 65, 73, 81, 81, 130, 216, 232, 236, 236, 239, 239, 247, 249, 257, 259, 259, 283, 290, 300, 300, 324, 324, 325, 329, 329, 332, 332, 367, 367, 376, 417, 457, 627, 658, 662, 662, 755, 783, 784, 784, 791, 1015, 1015, 1058], "highest_longitudinal_frequency_at_gamma_cm-1": 1060, "frequencies_at_zone_boundary_cm-1": {"Z": [-59, -45, -45, -43, -38, 68, 68, 95, 98, 181, 194, 194, 218, 242, 247, 247, 252, 254, 265, 265, 303, 305, 305, 314, 333, 333, 345, 353, 353, 356, 385, 431, 431, 436, 437, 454, 611, 659, 659, 669, 731, 839, 839, 855, 1028, 1057, 1057, 1089], "R": [-43, -43, 84, 84, 140, 140, 145, 145, 159, 159, 168, 168, 197, 197, 206, 206, 244, 244, 264, 264, 291, 291, 305, 305, 336, 336, 349, 349, 404, 404, 412, 412, 425, 425, 434, 434, 645, 645, 719, 719, 793, 793, 845, 845, 1042, 1042, 1073, 1073], "X": [52, 52, 55, 55, 105, 105, 159, 159, 161, 161, 185, 185, 233, 233, 251, 251, 261, 261, 281, 281, 295, 295, 301, 301, 322, 322, 327, 327, 340, 340, 362, 362, 396, 396, 435, 435, 651, 651, 728, 728, 780, 780, 791, 791, 998, 998, 1038, 1038], "M": [82, 82, 84, 84, 128, 128, 141, 141, 180, 180, 191, 191, 200, 200, 225, 225, 274, 274, 285, 285, 298, 298, 308, 308, 328, 328, 330, 330, 346, 346, 348, 348, 415, 415, 426, 426, 711, 711, 725, 725, 779, 779, 794, 794, 1018, 1018, 1022, 1022], "A": [125, 125, 134, 134, 143, 143, 147, 147, 148, 148, 156, 156, 200, 200, 206, 206, 214, 214, 242, 242, 252, 252, 257, 257, 394, 394, 399, 399, 399, 399, 405, 405, 415, 415, 417, 417, 693, 693, 726, 726, 816, 816, 822, 822, 1057, 1057, 1058, 1058]}, "dispersion_cm-1": {"(ζ, 0, 0)": {"ζ = 0": [-55, 0, 0, 0, 65, 73, 81, 81, 130, 216, 232, 236, 237, 239, 247, 249, 257, 259, 259, 283, 290, 298, 300, 322, 324, 325, 329, 329, 332, 332, 367, 367, 376, 397, 417, 457, 627, 658, 662, 755, 778, 783, 784, 791, 974, 1015, 1016, 1058], "ζ = 1/4*": [31, 33, 55, 66, 73, 84, 89, 123, 128, 205, 218, 226, 233, 242, 246, 252, 259, 260, 269, 276, 283, 292, 304, 318, 324, 325, 326, 329, 332, 344, 363, 365, 387, 397, 420, 451, 641, 659, 683, 749, 779, 782, 787, 792, 981, 1011, 1020, 1055], "ζ = 1/2": [52, 52, 55, 55, 105, 105, 159, 159, 161, 161, 185, 185, 233, 233, 251, 251, 261, 261, 281, 281, 295, 295, 301, 301, 322, 322, 327, 327, 340, 340, 362, 362, 396, 396, 435, 435, 651, 651, 728, 728, 780, 780, 791, 791, 998, 998, 1038, 1038]}, "(ζ, ζ, 0)": {"ζ = 0": [-55, 0, 0, 0, 65, 73, 81, 81, 130, 216, 232, 236, 237, 239, 247, 249, 257, 259, 259, 283, 290, 298, 300, 322, 324, 325, 329, 329, 332, 332, 367, 367, 376, 397, 417, 457, 627, 658, 662, 755, 778, 783, 784, 791, 974, 1015, 1016, 1058], "ζ = 1/4*": [45, 65, 77, 77, 87, 101, 105, 121, 130, 199, 208, 217, 224, 232, 248, 254, 262, 265, 274, 277, 279, 296, 297, 321, 321, 328, 328, 331, 338, 344, 356, 363, 396, 402, 422, 446, 668, 677, 692, 746, 778, 781, 789, 792, 982, 1015, 1017, 1052], "ζ = 1/2": [82, 82, 84, 84, 128, 128, 141, 141, 180, 180, 191, 191, 200, 200, 225, 225, 274, 274, 285, 285, 298, 298, 308, 308, 328, 328, 330, 330, 346, 346, 348, 348, 415, 415, 426, 426, 711, 711, 725, 725, 779, 779, 794, 794, 1018, 1018, 1022, 1022]}, "(0, 0, ζ)": {"ζ = 0": [-55, 0, 0, 0, 65, 73, 81, 81, 130, 216, 232, 236, 236, 239, 239, 247, 249, 257, 259, 259, 283, 291, 300, 300, 324, 324, 325, 329, 332, 332, 367, 367, 376, 395, 419, 457, 627, 658, 662, 662, 755, 784, 784, 791, 996, 1015, 1015, 1060], "ζ = 1/4": [-56, 52, 52, 82, 84, 122, 134, 134, 146, 148, 160, 160, 209, 225, 245, 245, 247, 253, 269, 269, 292, 292, 294, 294, 330, 330, 332, 340, 340, 366, 378, 409, 409, 413, 426, 456, 619, 663, 663, 669, 744, 827, 827, 834, 1014, 1037, 1037, 1074], "ζ = 1/2": [-59, -45, -45, -43, -38, 68, 68, 95, 98, 181, 194, 194, 218, 242, 247, 247, 252, 254, 265, 265, 303, 305, 305, 314, 333, 333, 345, 353, 353, 356, 385, 431, 431, 436, 437, 454, 611, 659, 659, 669, 731, 839, 839, 855, 1028, 1057, 1057, 1089]}}, "density_of_states": {"bin_width_cm-1": 100, "percent_of_modes": [8, 17, 23, 17, 9, 0, 5, 7, 5, 1, 8], "percent_imaginary": 0.4}, "mean_frequency_cm-1": null, "zero_point_energy_meV_per_atom": null, "vibrational_entropy_J_per_K_mol_atoms": null, "isochoric_heat_capacity_J_per_K_mol_atoms": null}, "structure": {"cell": {"a": 7.563, "c": 3.901}, "sites": [["W", "4e", 0.2309, 0.7309, 0.0599], ["O", "4e", 0.2437, 0.7437, 0.5093], ["O", "8f", 0.0057, 0.2509, 0.005]], "relaxed_in": "r²SCAN", "starting_structure": "a calculated one from the Materials Project"}, "ground_state": {"method": "r²SCAN", "program": "our DFT code", "energy_above_hull_meV_per_atom": 0, "magnetic_order": "none"}, "notes_on_the_results": {"notes": ["There are imaginary modes at 4 of the 9 wavevectors that were calculated. The lowest calculated mode is 59i cm⁻¹ at Z. It has 99% of its kinetic energy on O, and moves the atoms mostly perpendicular to c. O moves furthest. So the crystal would distort at 0 K, unless zero-point motion prevents it. Heat can make such a structure stable, which harmonic phonons can't show.", "The sums over the modes don't count as values, since they need every mode to be real. With every imaginary mode, which is 0.4% of all, taken as a real one of the same size, the sums over the zone give a mean frequency of 401 cm⁻¹, a zero-point energy of 74.5 meV per atom, and at 298 K an entropy of 19.5 and a heat capacity of 18.2 J/(K·mol of atoms). The lowest gap in the spectrum runs from 457 to 611 cm⁻¹."]}, "run_times": {"this_property": ["Our DFT code, r²SCAN single point (16 atoms, 128 k-points): 20 s on 4 vCPUs (AMD EPYC).", "Our DFT code, r²SCAN single point, 87 runs: from 10 s (16 atoms, 128 k-points) to 69 s (64 atoms, 32 k-points) on 16 vCPUs (AMD EPYC), summing to 50 min.", "Our DFT code, r²SCAN DFPT permittivity and Born charges with their ground state (16 atoms, 72 k-points, further k-points of its own for the field's response): 33 s on 16 vCPUs (AMD EPYC).", "phonopy, phonon spectrum and thermal properties from given force constants (16 atoms): 4 s on 4 vCPUs (AMD EPYC).", "phonopy, phonon density of states from given force constants (16 atoms): 3 s on 4 vCPUs (AMD EPYC).", "phonopy, phonon dispersion from given force constants (16 atoms): 3 s on 4 vCPUs (AMD EPYC).", "Together these used 13 vCPU-hours."]}}